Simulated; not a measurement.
{"fragment": "CH3CHOH", "formula": "C2H5O", "covered_by": "(Cp)*, 4 in the cell, or 2.3 a nm²", "abbreviations": {"Cp": "cyclopentadienyl, C5H5"}, "face": "Mo(110)", "about": "Part of a network of reactions for the thermal atomic layer deposition of Mo on itself. The slab was cut from the crystal at rev-vdW-DF2's lattice (a = 3.149 Å), and is 6.7 Å thick, with its lowest 50% of atoms held. In rev-vdW-DF2's tests of this slab with Cl, CO and an adatom, a finer k-mesh than the energies' moved an energy of adsorption by up to 0.03 eV (1.5%), a wider cell (where the site was the same) by 0.02 eV (0.8%), and more held layers by 0.02 eV (0.9%), where the percentages are of those energies' mean size. ", "method": "Plane-wave PAW DFT in our DFT code. rev-vdW-DF2 made the structures and vibrations, from starts that learned potentials proposed, and r²SCAN+rVV10, optB88-vdW and RPBE are single points on those structures. optB88-vdW is close kin to rev-vdW-DF2, so their agreement shows little. RPBE has no dispersion, so it binds large fragments too weakly, to the slab and to each other. A star marks what is adsorbed. Energies are electronic, with no zero-point energy unless they say so. PET-MAD ran with D3 dispersion. The slab is Mo100, with its lowest 50 atoms held, in a cell of 1.75 nm² by 25 Å, with a dipole correction. Its k-mesh is 2×2 shifted for structures and 3×3 for energies, which are extrapolated from a Gaussian smearing of 0.2 eV. Each energy had a search for lower electronic states. rev-vdW-DF2's also tested for a magnet, and the other methods have spin only where it found one. In a bond or a structure the slab's atoms are marked (s) and the layer's (l), and z is from the slab's highest atom under the layer alone. Atoms count as bonded within 1.22 times the sum of their covalent radii plus 0.1 Å, and hollows of different stacking aren't told apart. Wavenumbers are with the slab held still, so by the reduced mass the stretch of a bond to one of its atoms is too low, by up to about half where that atom is much the lighter. The layer is held still too, so the stretch of a heavy atom's bond to one of its light atoms can be several times too low. The layer's copies are spectators, and whatever the equation names is added to them. Every structure has that same count, which stay whole on the slab but are arranged anew, and its energy is taken against the layer alone, as its own search arranged it, which needn't be the lowest way. What is added can squeeze the spectators into the rest of a small cell, which can cost more than on a wide face at this coverage. Only a metal atom that is added, bare or in a complex, may bond to spectators, and not if one of its ligands is their like. Any other bond to one counts as another species, and so as another step. Whether such a layer would form, or last at a process's temperature, isn't tested here.", "the_layer_alone_in_rev-vdW-DF2": {"copies_by_their_bonds": {"C to 1 Mo; C to 2 Mo (×4)": 4}}, "known_errors": ["Against 9 binding energies of H, O and small molecules on Ru, Rh and Ir, derived from measurements, the mean absolute error was 0.33 eV (29% of the mean size) in rev-vdW-DF2, 0.49 (43%) in r²SCAN+rVV10, 0.33 (29%) in optB88-vdW and 0.29 (25%) in RPBE. In rev-vdW-DF2, all of them were too strong. RPBE's error is mostly that of NH₃ and two alkanes, which it binds too weakly or not at all. In rev-vdW-DF2, 7 differences between them of over 0.2 eV (0.61 on average) were 25% off, and 100% had the right sign. So rev-vdW-DF2 missed our pass mark (0.2 eV and 25%, with differences under 50% off and 85% right in sign). Trends between faces are barely tested. No measured case had a halogen, a precursor or a large ligand, or was on Mo or a compound.", "That check is of clean faces. Among spectators only two values were checked, water's binding among O on Ru and CO's barrier to burning among O on Rh (with 0.44 of a layer, against the measured 0.5), and the mean absolute error was 0.18 eV (20% of the mean size) in rev-vdW-DF2, 0.33 (37%) in r²SCAN+rVV10, 0.18 (21%) in optB88-vdW and 0.27 (30%) in RPBE. These are too few for a pass.", "A lower arrangement may exist. A fragment that is no step's reactant has seldom had such a start.", "Of 161 random states and tops on covered faces, a search twice as long from another seed found one lower by over 0.1 eV for 29 (18%), by 1.12 eV at most, and only a higher one for 25. It found one for 1 of the 2 that had none.", "In 14 random cases with no spin in the narrower cells, VASP's r²SCAN+rVV10 gave the saddles' heights over their two ends within 0.008 eV of this program's on average (1.0% of their mean size), and 0.04 eV at worst."], "search": "The learned potential PET-MAD relaxed 73 starts, and then 48 changes to the lowest. Some were set aside, as a spectator broke up (9 starts); it bonded to a spectator (5 starts); it broke up (3 starts). Another learned potential relaxed the lowest again. DFT relaxed 4 of the proposed structures.", "reaction": "2 CH4(g) + H2O(g) → CH3CHOH* + 2.5 H2(g)", "its_energy_eV": {"covered": {"rev-vdW-DF2": 1.15, "r²SCAN+rVV10": 1.23, "optB88-vdW": 1.1, "RPBE": 2.69, "range": "1.59 eV, 103% of their mean size (0.13 eV without RPBE)", "signs": "agree"}, "clean": {"rev-vdW-DF2": 0.98, "r²SCAN+rVV10": 1.03, "optB88-vdW": 0.97, "RPBE": 2.14}}, "rise_from_the_clean_face_eV": {"rev-vdW-DF2": 0.17, "r²SCAN+rVV10": 0.19, "optB88-vdW": 0.13, "RPBE": 0.54, "range": "0.41 eV, 159% of their mean size (0.06 eV without RPBE)", "signs": "agree"}, "in_rev-vdW-DF2": {"bonded": "C to 2 Mo; H to 1 Mo; O to 1 Mo", "bonded_on_the_clean_face": "C to 2 Mo; H to 1 Mo; O to 1 Mo", "bonds_to_the_slab_Å": {"C5–Mo(s)": [2.26, 2.48], "H6–Mo(s)": [2.03], "O7–Mo(s)": [2.28]}, "own_bonds_Å": {"C1–H2": 1.1, "C1–H3": 1.11, "C1–H4": 1.1, "C1–C5": 1.53, "C5–H6": 1.16, "C5–O7": 1.5, "O7–H8": 0.98}, "bader_charge_e": -0.58, "bader_charges_e": {"C1": 0.03, "H2": -0.01, "H3": -0.02, "H4": 0.01, "C5": 0.02, "H6": -0.08, "O7": -1.05, "H8": 0.53}, "work_function_eV": {"the_layer_alone": 3.47, "with_it": 3.43}, "wavenumbers_cm-1": "117 145 177 209 256 289 350 433 460 712 947 964 1042 1087 1172 1332 1388 1417 1432 2323 2878 2963 3002 3497", "to_the_nearest_spectators_Å": ["H8–H(l) 1.92", "H2–H(l) 2.16", "O7–H(l) 2.48"], "structure_Å": "C1 0.00 0.00 3.07; H2 -0.24 1.07 3.21; H3 0.51 -0.35 3.99; H4 -0.94 -0.55 2.97; C5 0.86 -0.22 1.83; H6 1.10 -1.35 1.88; O7 2.19 0.42 2.09; H8 2.74 -0.18 2.64; Mo(s) 1.00 -1.78 -0.10; Mo(s) 0.04 0.72 -0.06; Mo(s) 2.82 0.73 -0.08; H(l) 4.50 -0.92 2.45; H(l) -2.20 1.59 2.48; H(l) 1.24 2.63 2.67"}, "notes": ["Some of the clean face's values are from a cell of another width."], "run_times": ["a search for a fragment's layers with the learned potential PET-MAD (190 atoms): 2,971 s on 16 vCPUs (AMD EPYC).", "anneals by molecular dynamics, and relaxations with a learned potential, and not DFT (140 atoms): 164 s on one shared H100.", "relaxations with a learned potential, and not DFT, 2 runs (140 to 148 atoms): 1 to 2 s each on one shared H100.", "rev-vdW-DF2 relaxation of a slab in our DFT code, 8 runs (140 to 148 atoms): 162 to 1,385 s each on 16 vCPUs (AMD EPYC, Intel Xeon).", "rev-vdW-DF2 single point on a slab in our DFT code, with a search for lower electronic states, 2 runs (140 atoms): 88 to 511 s each on 16 vCPUs (AMD EPYC).", "a search for a fragment's poses with the learned potential PET-MAD (108 atoms): 820 s on 16 vCPUs (Intel Xeon).", "a search for a fragment's poses among spectators with the learned potential PET-MAD (148 atoms): 1,198 s on 16 vCPUs (Intel Xeon).", "r²SCAN+rVV10 single point on a slab in our DFT code, with a search for lower electronic states, 2 runs (140 to 148 atoms): 330 to 476 s each on 16 vCPUs (AMD EPYC).", "optB88-vdW single point on a slab in our DFT code, with a search for lower electronic states, 2 runs (140 to 148 atoms): 108 to 125 s each on 16 vCPUs (AMD EPYC).", "RPBE single point on a slab in our DFT code, with a search for lower electronic states, 2 runs (140 to 148 atoms): 78 to 199 s each on 16 vCPUs (AMD EPYC, Intel Xeon).", "a run of our DFT code that needed more memory (148 atoms): 734 s on 16 vCPUs (AMD EPYC).", "rev-vdW-DF2 single point on a slab in our DFT code, with a search for lower electronic states (148 atoms): 308 s on 32 vCPUs (AMD EPYC).", "rev-vdW-DF2 force constants of an adsorbate by finite differences in our DFT code, 2 runs (148 atoms): 1,213 to 2,392 s each on 16 vCPUs (AMD EPYC, Intel Xeon)."]}